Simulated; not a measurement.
{"formula": "LaTmO3", "space_group": "Pnma", "property": "point defect", "of": {"defect": "La on Tm's site"}, "method": {"name": "r²SCAN supercell at one k-point, searched from several starting structures in PBEsol, relaxed in VASP, given its energies by single points in our DFT code, corrected for its size, and set against HSE06's band edges", "program": "VASP 6.6.1 for the supercells' structures, with our DFT code for their energies, our DFT code for the band edges and the permittivity, and pydefect 0.10.1 for the correction", "known_error": "This sort of defect wasn't checked systematically, but donors' levels deeper than 0.1 eV were 0.4 eV from measured ones on average, and anion vacancies' 0.6 eV; formation energies were 0.5 eV off for Schottky and Frenkel pairs, nearly all in halides, and a like calculation of neutral oxygen vacancies was 0.8 eV off. All those tests but the oxygen vacancies' had VASP's energies for the supercells, and not our DFT code's. The cells weren't relaxed again in our DFT code, which would usually change the energies only slightly. A capture's relaxation and emission peak are more sensitive to that."}, "notes": ["Charges from +2 to −4 were calculated, in a supercell of 80 atoms whose images lie 11.7 Å apart. There, at one mean-value k-point, away from Γ, VASP relaxed 30 defect structures with PBEsol, and then, with r²SCAN, the best at each charge that the defect held. A relaxation stops, often at its first step in the second functional, once it is predicted to gain under 4 meV more in the first or 8 meV in the second, and that gain is counted. One that runs out of steps may have up to 50 meV left. The size correction (after Kumagai and Oba) uses a static permittivity of 27 to 38 by axis.", "Aligned by the mean electrostatic potential, HSE06's valence-band top lies 0.73 eV below r²SCAN's, and its conduction-band bottom 0.66 eV above r²SCAN's, whose gap is 5.07 eV with the supercell's settings. The 4f electrons of Tm are held in the core, so any band edge, level or trapping that they would bring is left out. Unless it is said below, a deep level stays put while those edges move, so its depth changes by that edge's shift.", "The remaining notes are on the crystal's structure and ground state.", "Tm is calculated as trivalent, with its 4f electrons held in the core, so their moment and levels are left out. Its PAW file is pslibrary's, regenerated with an added f projector that was set by agreement with VASP.", "Tm's empty 4f level may really lie below the conduction band, and narrow the gap.", "The gap in r²SCAN is usually too narrow, unless a real 4f level lies inside it."], "caution": "Some of these results are doubtful; see the notes after them.", "structure": {"cell": {"a": 6.017, "b": 8.394, "c": 5.828}, "sites": [["La", "4c", 0.0487, 0.25, 0.4854], ["Tm", "4a", 0, 0, 0], ["O", "4c", 0.4485, 0.25, 0.6212], ["O", "8d", 0.196, 0.5645, 0.6944]], "relaxed_in": "r²SCAN", "starting_structure": "a calculated one from the Materials Project"}, "values": {"host_band_gap_eV": 6.45, "stable_charges": [0, -1, -2, -3, -4], "further_charges_may_be_stable": true, "transition_levels": [{"charges": "0/-1", "above_valence_band_eV": 5.4, "below_conduction_band_eV": 1.05}, {"charges": "-1/-2", "above_valence_band_eV": 5.49, "below_conduction_band_eV": 0.96}, {"charges": "-2/-3", "above_valence_band_eV": 5.58, "below_conduction_band_eV": 0.87}, {"charges": "-3/-4", "above_valence_band_eV": 5.78, "below_conduction_band_eV": 0.67}], "formation_energy_with_fermi_level_at_valence_band_top_eV": {"0": 0.99, "-1": 6.39, "-2": 11.88, "-3": 17.46, "-4": 23.25}, "formation_energy_with_fermi_level_in_mid_gap_eV": 0.99, "growth_for_these_energies": {"favours_the_defect": "most", "chemical_potentials_from_elements_at_0_K_eV": {"La": -7.56, "Tm": -8.41}, "in_equilibrium_with": ["solid La₂O₃ from the Materials Project"]}, "opposite_growth": {"chemical_potentials_from_elements_at_0_K_eV": {"La": 0.0, "Tm": -0.81}, "in_equilibrium_with": ["solid Tm₂O₃ from the Materials Project"], "adds_to_formation_energy_eV": 0.04}, "unpaired_electrons_outside_4f_shells": {"0": 0, "-1": 1, "-2": null, "-3": 1, "-4": null}, "capture_of_a_carrier": {"charge_before": -1, "captures": "hole", "zero_phonon_line_eV": 5.4, "relaxation_energy_eV": 1.35, "mean_phonon_energy_meV": 41, "huang_rhys_factor": null, "classical_barrier_to_nonradiative_capture_eV": null, "emission_peak_if_radiative_eV": 4.05, "emission_width_at_300_K_eV": 0.68}}, "ground_state": {"method": "r²SCAN", "program": "our DFT code", "energy_above_hull_meV_per_atom": 0, "magnetic_order_without_4f_moments": "none"}, "notes_on_the_results": {"notes": ["The formation energies and levels are from single points in our DFT code with r²SCAN, at the same k-point, on the structures that VASP relaxed: the perfect cell's and the defect's at charges of +2, 0, −1, −2, −3 and −4, and also as the trapped hole distorts it. The elements' energies are our DFT code's too, as the chemical potentials are. The structures, the spins, the orbitals that decide which states count and the relaxation that follows a capture are VASP's. So are r²SCAN's own gap and band edges above, and the energy by which the perfect crystal traps a carrier, which therefore compares only roughly with the energies here. Our DFT code holds the 4f electrons of Tm in the core too, with an f projector that was set by agreement with VASP.", "The charges' crossing (+2/0) lies 0.35 eV above the valence-band top.", "At a charge of 0, it has 6 O at 2.33 to 2.39 Å, where Tm had 6 O at 2.20 to 2.24 Å. At a charge of −1, with one unpaired electron and 59% of the atoms' spin on two La, it has 6 O at 2.36 to 2.47 Å, where Tm had 6 O at 2.20 to 2.24 Å, and one O atom has moved 0.9 Å off its site. At a charge of +2, it has 6 O at 2.24 to 2.46 Å, where Tm had 6 O at 2.20 to 2.24 Å, and 2 O atoms have moved 0.9 to 1.1 Å off their sites, and two O have formed a bond of 1.51 Å. At a charge of −2, with two unpaired electrons and 70% of the atoms' spin on three La and one Tm, it has 6 O at 2.38 to 2.51 Å, where Tm had 6 O at 2.20 to 2.24 Å, and lies 0.3 Å off the site, and one O atom has moved 1.0 Å off its site. At a charge of −3, with one unpaired electron and 64% of the atoms' spin on two La and one Tm, it has 6 O at 2.40 to 2.56 Å, where Tm had 6 O at 2.20 to 2.24 Å, and lies 0.3 Å off the site, and one O atom has moved 1.3 Å off its site. At a charge of +1 the defect has the localised hole. It is shared by two O, which close from 4.68 to 4.53 Å and hold 36% and 26% of its orbital.", "At a charge of −1 the defect can capture a hole from the valence-band top, which frees 5.40 eV. The atoms then move, and give 1.35 eV to phonons, so the emission peaks at 4.05 eV. Of that relaxation, 0.35 eV is the correction for the cell's size, mostly for the ions' polarisation beyond it. The motion and its forces are only those within the cell. By the forces that set off that motion, the phonons' mean energy is 41 meV. That makes the band 0.55 eV wide at half its height in the cold, and 0.68 eV at 300 K. The classical barrier to capture and the Huang–Rhys factor are too sensitive to the small forces that were left on the initial structure to be given. Any error in HSE06's gap passes into these energies. Stiff modes rule the phonons' mean energy, and far softer ones may rule the atoms' motion, so a Huang–Rhys factor made from that energy couldn't be trusted. The hole is taken from its band's edge, though by this method it first traps itself in this crystal, by 0.45 eV, which would lower the zero-phonon line by as much. In our tests in GaN, this method's emission peaks were 0.15 to 0.9 eV too low.", "Where La has a partly filled d or f shell, its levels are less sure, since r²SCAN misplaces such a shell. The spin isn't settled, since with no unpaired electrons the charge of −2 lies only about 0.03 eV higher than with two; and with no unpaired electrons the charge of −4 lies only about 0.09 eV higher than with two. Much of the conduction-band bottom lies on La, whose 4f levels r²SCAN misplaces, so the defect's levels are less sure than usual.", "A hole traps itself beside it by 0.57 eV, and in the perfect crystal by 0.45 eV, both by VASP, so the defect hardly binds it, and the energy and levels at a charge of +1 aren't counted. Whether a charge more positive than 0 is stable isn't known, since that turns on an energy that this method can't give.", "These numbers aren't settled, and are only for information. With the Fermi level at the valence-band top, the formation energy came out at 0.29 eV at a charge of +2 and 0.41 eV at +1. A localised carrier's energy is from an orbital of the distorted cell without it, and moves with its band edge from r²SCAN to HSE06. Counted from the valence-band top, the runs put the level (+2/+1) at 0.12 eV and the level (+1/0) at 0.58 eV.", "O₂ is taken as no richer than at 1000 K and 1 bar, and all else is at 0 K. With the Fermi level less than 0.64 eV below the conduction-band bottom its energy is below zero, so it would form until it had pushed the Fermi level back.", "The charges −1, −2 and −3 are stable by 0.10 eV at most, which is within this method's error, so they may not all be stable. Its structure at a charge of −4 isn't described here, and may differ by bonds that are broken or made. Each charge's spin was chosen at a k-point that splits degenerate levels, and in PBEsol unless another came close there, so a higher one may be the true one. An electron that might trap itself beside it wasn't sought. This La has its usual valence at a charge of 0, so at −2, −3 and −4 the last electrons may be trapped on the host's atoms beside it. This La has no valence electron left to give once the defect's charge is 0, so at +2 the further holes are on the host's atoms. Only the nearest neighbours are listed, so longer bonds may be left out. HSE06 often makes so wide a gap too narrow, by a few tenths of an eV or, in the widest, by over 2 eV, so levels may lie further from one edge or both than is given, and one just inside the true gap may be missed. The edges' error also passes into the formation energies of charged states, and of those with a shallow or localised carrier.", "The remaining notes are on the crystal's structure and ground state.", "Learned potentials relaxed some other structures of this formula and put them higher, and DFT didn't calculate them, so one may still be lower."]}, "run_times": {"this_property": ["Our DFT code, r²SCAN single point (20 atoms, 36 k-points): 16 s on 4 vCPUs (Intel Xeon Platinum 8259CL).", "Our DFT code, HSE06 single point with band energies (20 atoms, 24 k-points, bands at 2 k-points): 2.2 min on 16 vCPUs (Intel Xeon).", "Our DFT code, r²SCAN single point with band energies (20 atoms, 64 k-points, bands at 4 k-points): 24 s on 4 vCPUs (Intel Xeon 6975P-C).", "Our DFT code, r²SCAN DFPT Γ-point phonons, permittivity and Born charges with their ground state (20 atoms, 36 k-points, 144-point k-mesh for the field's response in a reduced basis): 3.9 min on 16 vCPUs (AMD EPYC).", "pydefect, finite-size charge corrections, 40 runs: 2 to 5 s each on 4 vCPUs, summing to 1.7 min.", "Our DFT code, r²SCAN single point, 8 runs (80 atoms, 1 k-point): from 23 s to 59 s (spin-polarised, charged cell) on 16 vCPUs (Intel Xeon), summing to 5.2 min.", "Our DFT code, r²SCAN single point with band energies (20 atoms, 64 k-points, bands at 14 k-points): 14 s on 16 vCPUs (Intel Xeon).", "Its runs, timed or not, include those on the perfect crystal, and any on an element, but not those behind its hull of competing phases."]}}